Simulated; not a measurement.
{"formula": "Sr2CoWO6", "space_group": "P2_1/c", "property": "magnetic ground state among collinear orders", "method": {"name": "r²SCAN+U (U = 2.3 eV on Co and 3 eV on W)", "program": "dft", "known_error": "On oxides and halides with a U in our tests, it told rightly whether a magnet has a net moment or is an antiferromagnet in 158 of 184, missed measured ordered moments by 0.3 μB on average, and gave an order to 10 of 11 that really have none."}, "notes": ["The moments are spins alone, and a site's is that within a sphere whose radius is about 0.4 of its atom's shortest bond.", "The values with spin–orbit coupling rest on a further run, with no atom moved and the spins started along c. All the others leave it out.", "In our tests on oxides, the gap in r²SCAN with a U missed measured ones by 0.5 eV on average, and was about as often too wide as too narrow."], "caution": "Some of these results are doubtful; see the notes after them.", "values": {"magnetic_order": "antiferromagnetic", "kind_of_order_is_decided_in_this_method": true, "net_moment_μB_per_formula_unit": 0.0, "site_moments_μB": {"Co": [2.62, -2.62]}, "with_spin_orbit": {"sizes_of_spin_moments_μB": {"Co": 2.62}}, "without_it_on_the_same_k_points": {"sizes_of_spin_moments_μB": {"Co": 2.62}}, "list_of_orders": [{"order": "the ground state's order (spins opposed in half of the Co–Co pairs at 5.61 Å)", "energy_meV_per_magnetic_atom": -8.5}, {"order": "spins opposed in 1/3 of the Co–Co pairs at 5.61 Å", "energy_meV_per_magnetic_atom": -2.8}, {"order": "spins opposed in 2/3 of the Co–Co pairs at 5.61 Å", "energy_meV_per_magnetic_atom": -0.4}, {"order": "parallel spins", "energy_meV_per_magnetic_atom": 0}]}, "structure": {"cell": {"a": 5.621, "b": 5.612, "c": 9.709, "beta": 125.27}, "sites": [["Sr", "4e", 0.253, 0.0198, 0.7499], ["Co", "2a", 0, 0, 0], ["W", "2d", 0.5, 0, 0.5], ["O", "4e", 0.208, 0.0077, 0.2609], ["O", "4e", 0.2647, 0.7164, 0.0267], ["O", "4e", 0.3145, 0.2364, 0.0285]], "relaxed_in": "r²SCAN+U (U = 2.3 eV on Co and 3 eV on W)", "starting_structure": "a measured one from the Crystallography Open Database"}, "ground_state": {"method": "r²SCAN+U", "program": "dft", "energy_above_hull_meV_per_atom": 0}, "notes_on_the_results": {"notes": ["By their coarse meshes of k-points, the list's energies can be several meV off.", "Spins are opposed in half of the Co–Co pairs at 5.61 Å and in all at 7.93 Å. The spins form alternating (100) layers, 4.6 Å apart.", "This is the lowest state found from nine collinear starts. The list's distances and energies, per Co, are from rougher runs with fewer k-points, on the structure relaxed from parallel spins. With the full k-points, and relaxed only where that promised a gain, this state lies 8.4 meV per Co below parallel spins. Relaxing this order promised next to no gain, so its structure is the one to which the parallel start relaxed. The list leaves out the state without moments, which lies at +2183.", "The electrons with a U may settle in several states, and this is the lowest that a search found in this cell."]}}